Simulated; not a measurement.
{"formula": "Hf3MoFe8", "space_group": "R3m", "property": "electric field gradients and quadrupole couplings", "method": {"name": "r²SCAN", "program": "dft", "known_error": "In our tests on 74 crystals, none a known magnet or with a U, 83 quadrupole couplings lay typically 10% from the measured ones, but small ones can be far off, and in four salts with nearly degenerate d orbitals Fe's Mössbauer splittings were mostly 1.6 to 3 times too large."}, "notes": ["The gradients are for atoms at rest. Vzz is the tensor's principal value of largest size. A coupling is the size of eQVzz/h, for the isotope's tabulated quadrupole moment Q (Stone, IAEA, INDC(NDS)-0833, 2021). A site's number counts its element's sites in the structure's order.", "Spin–orbit coupling is left out, which can move the gradients at and beside Hf. In our tests it moved some heavy elements' by next to nothing, and Bi's in Bi₂Se₃ by over half.", "The gradients are those of the magnetic state, whose order, uneven filling of the orbitals or slight distortion can give a site a gradient or an asymmetry that the structure's symmetry forbids. Where it makes a site's atoms differ, the largest is given. An NQR line leaves out the hyperfine field of that order, which would split it.", "The remaining notes are on the crystal's structure and ground state.", "r²SCAN puts the magnetic metals Cr, Fe and Co too low in energy beside many of their compounds, so one that has been made can seem unstable, most of all where that element is among its competing phases.", "r²SCAN can give a metal moments that are too large, or that the real one lacks, and can choose the wrong order."], "caution": "Some of these results are doubtful; see the notes after them.", "values": {"sites": {"Hf1": {"Vzz_1e21_V_per_m2": 7.54, "asymmetry": 0.0, "Vzz_axis": "along c (towards a neighbouring Hf)", "isotope": "177Hf", "quadrupole_coupling_size_MHz": 614, "highest_NQR_line_MHz": 132}, "Hf2": {"Vzz_1e21_V_per_m2": 0.99, "asymmetry": 0.0, "Vzz_axis": "along c (towards a neighbouring Hf)", "isotope": "177Hf", "quadrupole_coupling_size_MHz": 80.4, "highest_NQR_line_MHz": 17.2}, "Hf3": {"Vzz_1e21_V_per_m2": -3.97, "asymmetry": 0.0, "Vzz_axis": "along c (towards a neighbouring Mo)", "isotope": "177Hf", "quadrupole_coupling_size_MHz": 324, "highest_NQR_line_MHz": 69.3}, "Mo": {"Vzz_1e21_V_per_m2": -0.21, "asymmetry": 0.0, "isotope": "95Mo", "quadrupole_coupling_size_MHz": 0.11, "highest_NQR_line_MHz": 0.033}, "Fe1": {"Vzz_1e21_V_per_m2": -4.44, "asymmetry": 0.0}, "Fe2": {"Vzz_1e21_V_per_m2": -5.15, "asymmetry": 0.0}, "Fe3": {"Vzz_1e21_V_per_m2": -5.4, "asymmetry": 0.16}, "Fe4": {"Vzz_1e21_V_per_m2": -4.43, "asymmetry": 0.13}}}, "structure": {"cell": {"a": 4.93, "c": 24.152}, "sites": [["Hf", "3a", 0, 0, 0], ["Hf", "3a", 0, 0, 0.1276], ["Hf", "3a", 0, 0, 0.5066], ["Mo", "3a", 0, 0, 0.6287], ["Fe", "3a", 0, 0, 0.3152], ["Fe", "3a", 0, 0, 0.8158], ["Fe", "9b", 0.167, 0.833, 0.3984], ["Fe", "9b", 0.1673, 0.8327, 0.8992]], "relaxed_in": "r²SCAN", "starting_structure": "a calculated one from the Alexandria database"}, "ground_state": {"method": "r²SCAN", "program": "dft", "energy_above_hull_meV_per_atom": 57, "magnetic_order": "ferrimagnetic"}, "notes_on_the_results": {"notes": ["At Mo, Fe1, Fe2, Fe3 and Fe4, a coarser mesh of k-points may change the gradient by up to a quarter, or by 0.04 × 10²¹ V/m² where it is small."]}, "run_times": {"this_property": ["r²SCAN single point with electric field gradients, 2 runs (12 atoms, spin-polarised): 95 s (500 k-points) and 3.4 min (1,323 k-points) on 16 vCPUs (Intel Xeon)."]}}